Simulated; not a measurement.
{"what": "Modifying a surface, as before an etch: OH replaced by F, on a rearranged form of amorphous Ta₂O₅ with OH", "coverage": "1 exchange in the cell, which is 0.8 per nm²", "series": "The coverage changes, through 1, 2, 3 and 4 in the cell.", "method": "Plane-wave PAW DFT in our DFT code, with a smooth cutoff centred on 570 eV, a Γ-centred 2×2 mesh, a dipole correction, and Gaussian smearing of 0.02 eV, extrapolated to zero. Slabs and gases were relaxed in r²SCAN+rVV10. RPBE, rev-vdW-DF2 and HSE06 are single points on the r²SCAN+rVV10 structures and lattice, and of those only rev-vdW-DF2 has dispersion. The cell keeps the untreated lattice, so a modified layer can be strained. Energies have no zero-point, thermal or spin–orbit terms, and none is a barrier. Each slab's energy had a search for lower electronic states, spin-polarised ones included (a lighter one in HSE06). Each gas is the lowest of a few shapes, in each functional's own lowest spin, which needn't be the measured ground state.", "starting_surface": "Ta₂₄H₁₂O₆₆, over 127.0 Å². The slab was cut from a glass that the learned potential PET-MAD-S 1.6 quenched from the melt, and that r²SCAN+rVV10 relaxed to zero stress. Its lower part is held, and carries three split water molecules. That potential placed the water, and annealed the slab, and r²SCAN+rVV10 then chose among several forms. This is one patch of 1.3 nm² of one glass, whose sites differ from each other and from other patches'. All that, and any count in its name, describes the surface as it was first made. A further search with nothing added, on learned potentials and then in DFT, found a rearranged form, which is the start here. Its energy against the first, in eV a cell, is -1.00 in r²SCAN+rVV10, -0.46 in RPBE and -0.94 in rev-vdW-DF2. Back bonds broken: 5 Ta–O. New ones: 2 Ta–O. It has 2 fewer OH and 1 more H₂O. Some H has gone into the slab, down to 3.2 Å under the first form's top cation. Atoms other than H, N, O, S and halogens that lie over 1.2 Å from the first places that they best match: 1 Ta (up to 2.4 Å). A real surface needn't have this form.", "search": "Basin hopping with short anneals, on the learned potentials PET-MAD-XS and PET-MAD-S (1.6), which have no spin, tried 4,830 structures, with the added atoms on the surface, in its bonds and beneath it. The lowest from a search that began on the surface as it was first made was a start and a candidate too. The lowest structures at a neighbouring coverage (after a further search) and with other added elements were also tried here, first on a learned potential. The surface's own atoms could move, but none was added or lost beyond the exchange, which fixes only the net composition. A structure didn't count if a molecule had come off (but for a hydride that hydrogen bonds hold), if two like added atoms had bonded, if one lay among the held atoms, or if it stood over 6 Å above the starting top. DFT calculated 17 of them and relaxed 12, with PET-MAD-S choosing the optimiser's steps. The lowest in this cell needn't be the real surface's form, nor one that it can reach.", "known_errors": "This surface's values haven't been checked against measurements. On elemental metals, r²SCAN+rVV10 overbound 14 measured adatoms by a mean 12% of their bonds (0.41 eV), and RPBE erred by 5%. Against nine measured enthalpies of reactions among main-group gases, the bare electronic energies were off by a mean 2% (0.16 eV) in r²SCAN+rVV10, 8% in RPBE, 5% in rev-vdW-DF2 and 2% in HSE06. Against four of tungsten's fluorides, which also lack spin–orbit coupling, r²SCAN+rVV10 overbound by a mean 7% (0.9 eV). Removal energies haven't been checked against measurements, and aren't etch rates. They can jump by several eV between coverages, with how well the hole heals. Of about 1,600 whose remaining atoms another calculation also reached, a fifth were over 10% lower with the rest in its lowest known form. RPBE's removal energies can be far below the others'. In one test each on Si, TiN and HfO₂, relaxing the slabs in RPBE at its own volume raised them by 1, 5 and 19% (up to 0.65 eV), which closed under a fifth of that difference. A second search, twice as hard and from another seed, ended over 0.05 eV a cell above or below the first in 3 of 78 plain overlayers, and in 33 of 76 rebuilt layers. Those 33 differed by a median 3% of the mean reaction energy (0.04 eV), and four by over 10%. On the same structures and one k-point, VASP differed from our DFT code by a mean 0.7% in both 173 reaction energies (0.01 eV) and 100 removal energies (0.03 eV).", "lowest_structure_in_r²SCAN+rVV10": "The added atoms lie on the surface, and break none of its back bonds.", "reaction_energies_eV (negative is downhill)": [{"reaction": "OH(surface) + HF(g) → F(surface) + H₂O(g)", "mean_from_the_starting_surface": {"r²SCAN+rVV10": -0.51, "RPBE": -0.56, "rev-vdW-DF2": -0.49, "HSE06": -0.51}, "methods_on_its_sign": "they agree"}, {"reaction": "OH(surface) + 1/2 F₂(g) → F(surface) + 1/2 O₂(g) + 1/2 H₂(g)", "mean_from_the_starting_surface": {"r²SCAN+rVV10": -0.84, "RPBE": -0.9, "rev-vdW-DF2": -0.77, "HSE06": -0.8}, "methods_on_its_sign": "they agree"}], "the_modified_layer": {"about": "All in r²SCAN+rVV10, as means over each group. For the surface's own atoms, two numbers are the values before and after the modification. Bonds are judged by distance. A back bond joins two of the starting surface's atoms, other than H and terminal groups, and counts as broken once it's 25% longer or another atom has gone into it. ICOHP (more negative for a stronger covalent bond, and not a bond energy) and the bond order ICOBI come from our DFT code's own, still provisional projection, and compare only between bonds of the same elements. Bader's charges are left out where their basins are in doubt. Löwdin's depend on the projection, and show only trends.", "added_atoms": [{"atoms": "1 F, bonded to 1 Ta", "height_over_those_Å": 1.64, "Bader_charge_e": -0.68, "Löwdin_charge_e": -0.43, "F–Ta": {"length_Å": 1.887, "ICOHP_eV": -6.8, "ICOBI": 0.79}}], "lowest_and_highest_added_atom_over_the_starting_top_Å": [-0.4, -0.4], "mean_distance_to_the_nearest_like_added_atom_Å": {"F": 11.13}, "the_surface's_atoms": [{"atoms": "1 Ta, bonded to 1 F of the added atoms", "rise_Å": -0.01, "Bader_charge_e": [3.09, 3.12], "change_of_Löwdin_charge_e": 0.06, "back_bonds_an_atom": {"before": 4.0, "kept": 4.0}, "kept_back_bonds": {"to": "O", "length_Å": [1.994, 1.982], "ICOHP_eV": [-5.85, -6.0], "ICOBI": [0.702, 0.729]}}], "broken_back_bonds_in_the_cell": 0}, "levels_eV": {"about": "The edges are the highest filled and lowest empty levels on the mesh, from the vacuum over the top face. The whole slab's are often states of its untreated back, so the upper half's take only levels with a third or more of their weight above about the starting slab's middle, and can jump by 1 eV or more as a level crosses that share. They are a thin slab's, which may be surface states, and aren't the bulk's ionisation energy or electron affinity.", "edges": {"r²SCAN+rVV10": {"before": {"whole_slab": [-7.5, -3.76], "upper_half": [-7.5, -3.62]}, "after": {"whole_slab": [-7.77, -4.02], "upper_half": [-7.77, -3.89]}}, "HSE06": {"before": {"whole_slab": [-8.31, -3.5], "upper_half": [-8.31, -3.35]}, "after": {"whole_slab": [-8.58, -3.76], "upper_half": [-8.58, -3.62]}}}, "rise_of_the_vacuum_level_over_the_held_atoms'_potential": {"r²SCAN+rVV10": 0.26, "RPBE": 0.25, "rev-vdW-DF2": 0.26, "HSE06": 0.26}}, "other_structures": {"others_that_r²SCAN+rVV10_relaxed_to_within_0.01_to_0.2_eV_a_cell": 4, "some_with_other_sites_or_bonds (which needn't be the next lowest)": [{"r²SCAN+rVV10_energy_above_this_one_eV_a_cell": 0.23, "added_atoms": "1 F bonded to 1 Ta, with at least one of those over 0.6 Å above it. Broken bonds of the surface's own: 0."}]}, "structure": {"about": "Relaxed in r²SCAN+rVV10, in Cartesian Å, and without its 79 deepest atoms.", "cell": [[11.128, 0.0, 0.0], [-0.443, 11.412, 0.0], [0.0, 0.0, 32.0]], "added": ["F 5.07 0.04 14.15"], "others": ["H 6.99 11.01 14.54", "O 7.03 10.74 13.61", "H 8.23 11.14 12.75", "Ta 5.38 10.91 12.50", "O 4.61 9.11 12.46", "O 8.86 11.30 11.96", "H 9.50 0.83 11.89", "O 6.53 1.26 11.79", "O 4.19 0.02 11.55", "O 5.68 6.80 11.43", "O 0.87 11.14 11.36", "H -0.07 10.93 11.33", "O 8.44 6.04 11.27", "O 6.54 10.15 11.10", "O 0.24 6.67 10.99", "O 6.60 4.01 10.97", "Ta 4.18 8.03 10.97", "O 3.03 6.43 10.94", "O 8.98 8.77 10.86", "O 2.61 9.07 10.64", "O 9.13 2.82 10.57"]}, "run_times": ["r²SCAN+rVV10 relaxation of the starting surface in our DFT code, with other functionals' single points, 2 runs (102 atoms): 768 to 1,795 s each on 16 vCPUs (AMD EPYC, AMD EPYC 9755).", "r²SCAN+rVV10 relaxations of a gas in our DFT code, with other functionals' single points, 5 runs (2 to 3 atoms): 29 to 1,851 s each on 8 vCPUs (AMD EPYC).", "r²SCAN+rVV10 relaxations with the treatment undone, in our DFT code (102 atoms): 732 s on 16 vCPUs (AMD EPYC 9755).", "HSE06 single points in our DFT code, from r²SCAN+rVV10's states, 2 runs (101 to 102 atoms): 68 s each on one H100.", "basin hopping on the learned potentials PET-MAD-XS and PET-MAD-S (1.6), 3 runs (101 atoms): 922 to 1,729 s each on 16 vCPUs (AMD EPYC, Intel Xeon).", "r²SCAN+rVV10 relaxations of a coverage's candidates in our DFT code, with other functionals' single points (101 atoms): 8,382 s on 16 vCPUs (Intel Xeon 6975P-C).", "relaxations with a learned potential, and not DFT, 4 runs (101 atoms): 1 to 3 s each on one shared H100.", "a look for atoms to remove, on the learned potential PET-MAD-S (1.6): 1 s on 16 vCPUs (AMD EPYC 9755)."]}